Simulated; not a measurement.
{"formula": "Ba(OH)Cl", "space_group": "Pnma", "property": "electric field gradients and quadrupole couplings", "method": {"name": "r²SCAN", "program": "dft", "known_error": "In our tests on 74 crystals, 83 quadrupole couplings of various elements lay typically 10% from the measured ones, and within 25% four times in five, though small ones can be far off."}, "notes": ["The gradients are for atoms at rest. Vzz is the tensor's principal value of largest size. A coupling is the size of eQVzz/h, for the isotope's tabulated quadrupole moment Q (Stone, IAEA, INDC(NDS)-0833, 2021).", "Our tests had no ²H. Where water or a CH₃, NH₃ or NH₄ group turns, a measured coupling is an average, and can be far smaller.", "The remaining notes are on the crystal's structure and ground state.", "The gap in r²SCAN is typically 20 to 30% too narrow, by our tests."], "values": {"sites": {"Ba": {"Vzz_1e21_V_per_m2": 4.62, "asymmetry": 0.26, "isotope": "137Ba", "quadrupole_coupling_size_MHz": 26.4, "highest_NQR_line_MHz": 13.3}, "O": {"Vzz_1e21_V_per_m2": 13.3, "asymmetry": 0.04, "isotope": "17O", "quadrupole_coupling_size_MHz": 8.26, "highest_NQR_line_MHz": 2.48}, "H": {"Vzz_1e21_V_per_m2": 4.29, "asymmetry": 0.01, "isotope": "2H", "quadrupole_coupling_size_MHz": 0.297, "highest_NQR_line_MHz": 0.223}, "Cl": {"Vzz_1e21_V_per_m2": -1.38, "asymmetry": 0.43, "Vzz_axis": "at 80° to the line to its nearest atom, an H", "isotope": "35Cl", "quadrupole_coupling_size_MHz": 2.73, "highest_NQR_line_MHz": 1.41}}}, "structure": {"cell": {"a": 7.398, "b": 4.709, "c": 8.342}, "sites": [["Ba", "4c", 0.1886, 0.25, 0.1102], ["O", "4c", 0.3369, 0.25, 0.4281], ["H", "4c", 0.2106, 0.25, 0.4577], ["Cl", "4c", 0.493, 0.25, 0.8303]], "relaxed_in": "r²SCAN", "starting_structure": "a calculated one from the Materials Project"}, "ground_state": {"method": "r²SCAN", "program": "dft", "energy_above_hull_meV_per_atom": 0, "magnetic_order": "none"}, "notes_on_the_results": {"notes": ["By Löwdin's projections, Cl's p orbital along the axis of Vzz holds 1.84 electrons, and the two across it 1.83 each on average. These counts move charge from anions to cations, so they compare only between sites with like neighbours, and to about 0.03 electron. In our tests an imbalance of under 0.2 electron followed the gradient poorly."]}, "run_times": {"this_property": ["r²SCAN single point with electric field gradients (16 atoms, 144 k-points): 14 s on 4 vCPUs (AMD EPYC).", "r²SCAN single point (16 atoms, 144 k-points): 21 s on 4 vCPUs (AMD EPYC).", "Together these used 2.3 vCPU-minutes."]}}